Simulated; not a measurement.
{"formula": "Lu2Sn2O7", "space_group": "Fd-3m", "property": "Bader charges", "method": {"name": "r²SCAN, with Bader's analysis of the density", "program": "our DFT code", "known_error": "In our tests on over 100 crystals, our DFT code's and VASP's mean charges of an element differed by 0.01 e in the median, and by about 0.3 e at most, in perchlorates, where our DFT code's match a calculation with all the electrons."}, "notes": ["Sites are numbered by element in the order of the structure's list, and are given only where an element's atoms differ by 0.05 e or more.", "A Bader charge is not an oxidation state: in a salt it's usually smaller, and in an alloy it also counts how the atoms share the space.", "Our own script averages the atoms' charges, and gives any maximum of the density on a bond between two like atoms of a non-metal or metalloid to those atoms.", "The values leave out spin–orbit coupling.", "The remaining notes are on the crystal's structure and ground state.", "The gap in r²SCAN is typically 20 to 30% too narrow, by our tests."], "values": {"mean_charges_e": {"Lu": 2.27, "Sn": 2.58, "O": -1.38}, "charges_of_unlike_sites_e": {"O1": -1.45, "O2": -1.37}, "mean_basin_volumes_Å3": {"Lu": 12.1, "Sn": 9.9, "O": 13.2}}, "structure": {"origin_choice": 2, "cell": {"a": 10.3}, "sites": [["Lu", "16c", 0, 0, 0], ["Sn", "16d", 0.5, 0.5, 0.5], ["O", "8a", 0.125, 0.125, 0.125], ["O", "48f", 0.4098, 0.125, 0.125]], "relaxed_in": "r²SCAN", "starting_structure": "a calculated one from the Materials Project"}, "ground_state": {"method": "r²SCAN", "program": "our DFT code", "energy_above_hull_meV_per_atom": 0, "magnetic_order": "none"}, "run_times": {"this_property": ["Our DFT code, r²SCAN single point with Bader charges (22 atoms, 5×5×5 k-mesh): 21 s on 4 vCPUs (Intel Xeon)."]}}